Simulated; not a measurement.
{"material": "Pm-3m YMg(100) on C2/m CuAl(001)", "family": "joints between two conductors", "design": {"substrate": "CuAl", "film": "YMg", "fit": 1}, "method": "One abrupt interface between two stoichiometric slabs in vacuum, at 0 K, with the film strained to the substrate. Indices are on the axes of each space group's standard setting. Each crystal was relaxed beforehand in r²SCAN+rVV10 in VASP. The learned potential PET-MAD ranked its faces and endings, and with D3 chose the arrangement, and but for magnetic metals and some other magnets set the film's thinning and inner displacements and each slab's far face, which DFT holds as they are. r²SCAN+rVV10 in our DFT code (PAW, 480 eV, dipole correction) relaxed up to 6 Å on each side of the interface, and the same atoms of each slab alone, for up to three pairs of endings. The values are those of the pair with the highest work of separation less the cost of its two cuts, which is the potential's less what the bare slabs gain in DFT.", "check_against_measurements": {"summary": "The works were compared with published values for 30 pairs. The 6 pairs of solid elements, whose values rest on estimated surface energies, were 0.27 J/m² off (root mean square), but the 24 of a metal on a carbide, nitride or boride, mostly measured as liquid drops and then raised by 28% (the median by which the solid metals' calculated surface energies exceed their liquids' measured surface tensions), were 1.3 J/m² too high on average, and their differences hardly beat predicting none (1.15 against 1.26 J/m²). The work functions of 41 faces, nearly all of elements, were 0.31 eV off, and 0.11 eV too low on average. Works between other compounds, and the distance, are unchecked. About a fifth of the library was added after this comparison: most of its magnets, ordered alloys and semimetals, every crystal of over 24 atoms, and those with Pr, Nd or a noble gas.", "properties": {"work of separation": {"bar": "missed, with an error in a change of 1.18 J/m², against a bar of 0.45 and 1.44 for predicting no change", "least_change_taken_as_resolved": "1.45 J/m²"}, "contact potential": {"bar": "missed, with an error in a change of 0.41 eV, against a bar of 0.30 and 0.82 for predicting no change", "least_change_taken_as_resolved": "0.45 eV"}}}, "warnings": ["Nothing tests how far the two crystals would react in time, or whether this interface could be grown. Other faces, endings or oxygen contents can give very different values."], "substrate": {"formula": "CuAl", "space_group": "C2/m", "lattice_lengths_A": [11.932, 4.062, 6.834], "face": "(001)", "cells_in_the_ending": 1, "outer_planes_before_relaxing": "Cu₂, Al₂ at 1.4 Å, Al at 1.7 Å, Cu₂ at 3.0 Å", "on_the_relaxed_bare_face": "each element's outermost atom lies at a depth of 0.0 Å for Cu and 1.1 Å for Al", "bare_work_function_eV": 4.47}, "film": {"formula": "YMg", "space_group": "Pm-3m", "lattice_lengths_A": [3.802, 3.802, 3.802], "face": "(100)", "cells_in_the_ending": 1, "outer_planes_before_relaxing": "Y, Mg at 1.9 Å", "on_the_relaxed_bare_face": "each element's outermost atom lies at a depth of 0.0 Å for Y and 1.8 Å for Mg", "note": "The lattice lengths are the unstrained crystal's, and the bare levels the strained film's.", "bare_work_function_eV": 3.02}, "fit": "5 cells of YMg(100) on 3 of CuAl(001), with [02-1] along [1-30], in 72.7 Å² and 130 atoms; the film is strained by +1.4% and −0.8% in the plane and −0.3% along its normal", "values": {"work_of_separation_J_per_m2": 3.07, "shortest_distance_across_A": 2.65, "contact_potential_eV": -1.45}, "standard_errors": {}, "definitions": {"work_of_separation_J_per_m2": "The energy to part the interface into two relaxed slabs, with the film still strained.", "shortest_distance_across_A": "The shortest distance between an atom of the substrate and one of the film.", "contact_potential_eV": "The film's work function less the substrate's, on the bare faces that join."}, "search": ["the learned potential PET-MAD, with D3's dispersion, relaxed 48 placings of 6 pairs of endings, and has a work of separation of 3.31 J/m² for this one", "CuAl ends, before relaxing and in one cell of its face, in Cu₂, Al₂ at 1.4 Å, Al at 1.7 Å, Cu₂ at 3.0 Å", "YMg ends, before relaxing and in one cell of its face, in Y, Mg at 1.9 Å"], "other_endings": ["in the same DFT with CuAl ending in Cu₂, CuAl₂ at 1.3 Å, Cu₂ at 2.7 Å, which ranks 0.31 J/m² behind: contact potential −1.78 eV and work of separation 2.87 J/m², with a bare work function of 4.81 eV for CuAl and Y–Cu nearest across (its joined cell's furthest atom, of Y, moved 0.62 Å)", "in the same DFT with CuAl ending in CuAl₂, Cu₂ at 1.3 Å, Al₂ at 2.7 Å, which ranks 0.71 J/m² behind: contact potential −0.99 eV and work of separation 2.36 J/m², with a bare work function of 4.01 eV for CuAl and Y–Cu nearest across (its joined cell's furthest atom, of Cu, moved 0.86 Å)"], "bonding": "shortest distance across 2.65 Å (Y–Cu, the film's atom first); contacts within 1.17 times their covalent radii and 0.7 Å of both atoms' shortest: Y–Cu 22.0 per nm² at 2.65–3.47 Å, Mg–Cu 2.8 per nm² at 2.93 Å, Y–Al 15.1 per nm² at 3.08–3.50 Å", "structure": {"cell_A": [[6.093, 5.966, 0.0], [-6.093, 5.966, 0.0], [0.0, 0.0, 44.8]], "symbols": "Al Cu Al Cu Cu Al Al Al Cu Cu Al Cu Al Cu Cu Al Al Al Cu Cu Al Cu Al Cu Cu Al Al Al Cu Cu Al Cu Al Cu Cu Al Al Al Cu Cu Al Cu Al Cu Cu Al Al Al Cu Cu Al Cu Al Cu Cu Al Al Al Cu Cu Al Cu Al Cu Cu Al Al Al Cu Cu Al Cu Al Cu Cu Al Al Al Cu Cu Al Cu Al Cu Cu Al Al Al Cu Cu Mg Y Mg Y Mg Y Mg Y Mg Y Mg Y Mg Y Mg Y Mg Y Mg Y Mg Y Mg Y Mg Y Mg Y Mg Y Mg Y Mg Y Mg Y Mg Y Mg Y", "substrate_atoms": 90, "positions_from_the_learned_potential_A": [[-0.01, 7.65, 7.29], [2.02, 6.26, 7.29], [-4.07, 4.88, 7.43], [2.03, 8.46, 8.44], [-0.0, 10.0, 8.48], [2.03, 6.15, 9.78], [-0.0, 8.17, 10.02], [-4.07, 4.18, 10.27], [-0.0, 6.29, 11.49], [2.03, 7.9, 11.52], [-0.0, 11.54, 12.77], [-4.06, 4.13, 12.8], [0.0, 8.65, 12.83], [0.0, 6.32, 14.08], [2.03, 7.95, 14.15], [-4.06, 4.07, 15.39], [2.03, 6.08, 15.6], [-0.0, 8.09, 15.82], [-0.0, 10.17, 17.06], [-4.06, 5.84, 17.13], [2.04, 9.47, 18.41], [0.01, 8.02, 18.4], [2.04, 6.6, 18.44], [0.0, 10.17, 19.67], [-4.05, 5.87, 19.74], [0.17, 7.93, 21.01], [-4.06, 4.04, 21.33], [2.06, 5.9, 21.39], [2.31, 7.89, 22.69], [-0.08, 9.83, 22.46], [-4.07, 7.65, 7.29], [-2.04, 6.26, 7.29], [4.06, 4.88, 7.43], [-2.04, 8.46, 8.44], [2.03, 4.04, 8.48], [-2.03, 6.15, 9.78], [2.03, 2.21, 10.02], [4.06, 4.18, 10.27], [-4.06, 6.29, 11.49], [-2.03, 7.9, 11.52], [2.03, 5.57, 12.77], [4.06, 4.13, 12.8], [2.03, 2.68, 12.83], [-4.06, 6.32, 14.08], [-2.03, 7.95, 14.15], [4.06, 4.07, 15.39], [-2.03, 6.08, 15.6], [2.03, 2.12, 15.82], [2.03, 4.2, 17.06], [4.06, 5.84, 17.13], [-2.03, 9.44, 18.33], [2.02, 2.05, 18.37], [-2.03, 6.6, 18.42], [2.02, 4.24, 19.6], [4.06, 5.84, 19.72], [1.95, 2.06, 20.9], [3.97, 3.89, 21.13], [-2.0, 6.18, 21.33], [-1.88, 8.2, 22.82], [1.95, 3.67, 22.86], [4.06, 7.65, 7.29], [-0.01, 0.29, 7.29], [-0.01, 4.88, 7.43], [-0.0, 2.49, 8.44], [-2.04, 4.04, 8.48], [-0.0, 0.19, 9.78], [-2.03, 2.21, 10.02], [-0.0, 4.18, 10.27], [4.06, 6.29, 11.49], [-0.0, 1.93, 11.52], [-2.03, 5.57, 12.77], [-0.0, 4.13, 12.8], [-2.03, 2.68, 12.83], [4.06, 6.32, 14.08], [-0.0, 1.99, 14.15], [-0.0, 4.07, 15.39], [-0.0, 0.11, 15.6], [-2.03, 2.12, 15.82], [-2.03, 4.2, 17.06], [-0.0, 5.84, 17.13], [-0.02, 3.49, 18.39], [-2.03, 2.06, 18.42], [-0.0, 0.62, 18.44], [-2.04, 4.28, 19.7], [0.01, 5.87, 19.71], [-2.0, 2.03, 20.98], [-0.02, 4.09, 21.3], [-0.02, 0.04, 21.31], [-0.01, 2.08, 22.5], [-2.1, 4.05, 22.64], [2.47, 7.26, 37.51], [1.25, 9.65, 35.58], [2.47, 7.27, 33.67], [1.25, 9.65, 31.81], [2.47, 7.27, 29.91], [1.25, 9.59, 28.05], [2.49, 7.03, 26.17], [1.32, 9.46, 24.68], [0.04, 0.11, 37.51], [-1.18, 2.49, 35.58], [0.04, 0.11, 33.67], [-1.18, 2.5, 31.81], [0.03, 0.11, 29.91], [-1.2, 2.55, 28.07], [0.06, 0.11, 26.26], [-1.22, 2.69, 24.77], [1.25, 3.69, 37.51], [0.03, 6.07, 35.58], [1.25, 3.69, 33.67], [0.03, 6.08, 31.81], [1.25, 3.69, 29.91], [0.03, 6.07, 27.89], [1.63, 3.74, 25.77], [0.04, 6.09, 23.77], [-1.18, 8.46, 37.51], [3.69, 4.88, 35.58], [-1.18, 8.46, 33.67], [3.69, 4.88, 31.81], [-1.18, 8.46, 29.91], [3.76, 4.83, 28.02], [-1.56, 8.4, 25.72], [4.02, 5.5, 23.75], [-2.4, 4.88, 37.51], [-3.62, 7.27, 35.58], [-2.4, 4.88, 33.67], [-3.62, 7.27, 31.81], [-2.4, 4.88, 29.91], [-3.68, 7.34, 28.04], [-2.45, 5.14, 26.2], [-3.97, 6.59, 23.69]], "relaxed_positions_A": [[-0.01, 7.65, 7.29], [2.02, 6.26, 7.29], [-4.07, 4.88, 7.43], [2.03, 8.46, 8.44], [-0.0, 10.0, 8.48], [2.03, 6.15, 9.78], [-0.0, 8.17, 10.02], [-4.07, 4.18, 10.27], [-0.0, 6.29, 11.49], [2.03, 7.9, 11.52], [0.0, 11.54, 12.77], [-4.06, 4.13, 12.8], [0.0, 8.65, 12.83], [0.0, 6.32, 14.08], [2.03, 7.95, 14.15], [-4.06, 4.07, 15.39], [2.03, 6.08, 15.6], [0.0, 8.09, 15.82], [0.0, 10.17, 17.06], [-4.06, 5.84, 17.13], [2.04, 9.5, 18.43], [0.01, 8.03, 18.41], [2.03, 6.58, 18.44], [0.01, 10.18, 19.7], [-4.06, 5.9, 19.77], [0.14, 7.95, 21.09], [-4.07, 4.07, 21.38], [2.07, 5.91, 21.45], [2.26, 7.94, 22.73], [-0.07, 9.84, 22.56], [-4.07, 7.65, 7.29], [-2.04, 6.26, 7.29], [4.06, 4.88, 7.43], [-2.04, 8.46, 8.44], [2.03, 4.04, 8.48], [-2.03, 6.15, 9.78], [2.03, 2.21, 10.02], [4.06, 4.18, 10.27], [-4.06, 6.29, 11.49], [-2.03, 7.9, 11.52], [2.03, 5.57, 12.77], [4.06, 4.13, 12.8], [2.03, 2.68, 12.83], [-4.06, 6.32, 14.08], [-2.03, 7.95, 14.15], [4.06, 4.07, 15.39], [-2.03, 6.08, 15.6], [2.03, 2.12, 15.82], [2.03, 4.2, 17.06], [4.06, 5.84, 17.13], [-2.03, 9.48, 18.39], [2.02, 2.06, 18.39], [-2.03, 6.58, 18.45], [2.02, 4.25, 19.63], [4.06, 5.87, 19.75], [1.97, 2.09, 20.99], [3.98, 3.95, 21.22], [-2.02, 6.17, 21.41], [-1.88, 8.2, 22.86], [1.94, 3.71, 22.94], [4.06, 7.65, 7.29], [-0.01, 0.29, 7.29], [-0.01, 4.88, 7.43], [-0.0, 2.49, 8.44], [-2.04, 4.04, 8.48], [-0.0, 0.19, 9.78], [-2.03, 2.21, 10.02], [-0.0, 4.18, 10.27], [4.06, 6.29, 11.49], [-0.0, 1.93, 11.52], [-2.03, 5.57, 12.77], [0.0, 4.13, 12.8], [-2.03, 2.68, 12.83], [4.06, 6.32, 14.08], [0.0, 1.99, 14.15], [0.0, 4.07, 15.39], [0.0, 0.11, 15.6], [-2.03, 2.12, 15.82], [-2.03, 4.2, 17.06], [0.0, 5.84, 17.13], [-0.02, 3.52, 18.43], [-2.03, 2.06, 18.43], [-0.0, 0.6, 18.45], [-2.04, 4.28, 19.73], [0.01, 5.89, 19.75], [-2.02, 2.05, 21.07], [-0.03, 4.11, 21.37], [-0.03, 0.04, 21.39], [-0.03, 2.09, 22.57], [-2.12, 4.04, 22.72], [2.48, 7.27, 37.58], [1.26, 9.66, 35.64], [2.48, 7.27, 33.74], [1.26, 9.66, 31.87], [2.48, 7.27, 29.97], [1.28, 9.59, 28.13], [2.51, 7.02, 26.26], [1.35, 9.45, 24.77], [0.05, 0.11, 37.58], [-1.17, 2.5, 35.64], [0.05, 0.11, 33.74], [-1.17, 2.5, 31.87], [0.04, 0.12, 29.97], [-1.2, 2.56, 28.15], [0.07, 0.12, 26.35], [-1.2, 2.73, 24.86], [1.26, 3.69, 37.58], [0.04, 6.08, 35.64], [1.27, 3.69, 33.74], [0.04, 6.08, 31.87], [1.26, 3.69, 29.97], [0.04, 6.07, 27.97], [1.65, 3.76, 25.85], [0.03, 6.11, 23.86], [-1.17, 8.46, 37.58], [3.7, 4.89, 35.64], [-1.17, 8.47, 33.74], [3.7, 4.89, 31.87], [-1.17, 8.47, 29.97], [3.79, 4.83, 28.12], [-1.57, 8.42, 25.77], [4.06, 5.55, 23.84], [-2.39, 4.88, 37.58], [-3.61, 7.27, 35.64], [-2.39, 4.89, 33.74], [-3.61, 7.27, 31.87], [-2.39, 4.89, 29.97], [-3.68, 7.34, 28.15], [-2.46, 5.16, 26.28], [-4.02, 6.61, 23.78]], "largest_force_eV_per_A": 0.021}, "run_times": ["structure search with the learned potential PET-MAD and D3 (130 atoms): 221 s on 16 vCPUs (Intel Xeon).", "r²SCAN+rVV10 relaxation of a slab in our DFT code, 7 runs (40 to 130 atoms): 32 to 236 s each on 16 vCPUs (AMD EPYC).", "r²SCAN+rVV10 single point of a slab in our DFT code, 7 runs (40 to 130 atoms): 54 to 430 s each on 16 vCPUs (AMD EPYC, Intel Xeon)."]}